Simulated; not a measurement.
{"formula": "Ba2Sr6Mg", "space_group": "Immm", "property": "Bader charges", "method": {"name": "r²SCAN, with Bader's analysis of the density", "program": "our DFT code", "known_error": "In our tests on over 100 crystals, our DFT code's and VASP's mean charges of an element differed by 0.01 e in the median, and by about 0.3 e at most, in perchlorates, where our DFT code's match a calculation with all the electrons."}, "notes": ["Sites are numbered by element in the order of the structure's list, and are given only where an element's atoms differ by 0.05 e or more.", "A Bader charge is not an oxidation state: in a salt it's usually smaller, and in an alloy it also counts how the atoms share the space.", "Our own script averages the atoms' charges, and gives any maximum of the density on a bond between two like atoms of a non-metal or metalloid to those atoms."], "caution": "Some of these results are doubtful; see the notes after them.", "structure": {"cell": {"a": 4.35, "b": 12.56, "c": 18.48}, "sites": [["Ba", "4i", 0, 0, 0.3685], ["Sr", "4g", 0, 0.2446, 0], ["Sr", "8l", 0, 0.3459, 0.3205], ["Mg", "2b", 0, 0.5, 0.5]], "relaxed_in": "r²SCAN", "starting_structure": "a calculated one from the Alexandria database"}, "values": {"mean_charges_e": null}, "ground_state": {"method": "r²SCAN", "program": "our DFT code", "energy_above_hull_meV_per_atom": 84, "magnetic_order": "antiferromagnetic"}, "notes_on_the_results": {"notes": ["A run for this analysis departs from the ground state's: a moment differs by 0.19 μB. So one of the two isn't converged, or they are in different states. For that reason its figures, which follow, don't count as the crystal's values.", "Bader charges, in e, as each element's mean: Ba +0.60, Sr +0.12 and Mg −1.94.", "Where an element's atoms differ, their charges by site are: Sr1 +0.39 and Sr2 −0.01.", "The atoms' regions have mean volumes, in Å³, of: Ba 51.5, Sr 54.4 and Mg 75.8.", "The remaining notes are on the crystal's structure and ground state.", "DFT often gives a metal weak moments that the real one lacks, so this one's may not be real."]}, "run_times": {"this_property": ["Our DFT code, r²SCAN single point with Bader charges, 2 runs (18 atoms, 96 k-points, spin-polarised): 3.9 to 4.3 min each on 16 vCPUs (AMD EPYC)."]}}